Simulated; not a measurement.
{"formula": "NbVO5", "space_group": "Pnma", "property": "effective masses", "method": {"name": "r²SCAN without spin–orbit coupling or phonons, as the bare bands' conductivity masses, averaged over each edge's carriers at 300 K", "program": "The DFT code and BoltzTraP2 26.3.1", "known_error": "In our tests against HSE06 with spin–orbit coupling, r²SCAN's mean masses were 8% off for the electrons of 12 semiconductors and 13% off for the holes of nine, which were mostly too light."}, "notes": ["A carrier's mass is the harmonic mean over directions.", "The distance to the next band is the least at one k-point, among the states within 0.1 eV of the edge.", "Coordinates of k are in the reciprocal axes of the conventional cell.", "The remaining notes are on the crystal's structure and ground state.", "In our tests on thirteen oxides of pentavalent V, the gap in r²SCAN was from 13% narrower than the measured one to 30% wider, and more often wider."], "values": {"electron_mass_mₑ": 0.77, "electron_masses_by_direction_mₑ": {"along c": 0.7, "along a": 0.81, "along b": 0.81}, "electron_density_of_states_mass_mₑ": 1.0, "effective_density_of_conduction_states_at_300_K_per_cm3": 2.5e+19, "conduction_bottom_at": "Γ", "distance_to_the_next_conduction_band_eV": 0.0, "hole_mass_mₑ": 2.7, "hole_masses_by_direction_mₑ": {"along b": 1.4, "along c": 2.9, "along a": 18}, "hole_density_of_states_mass_mₑ": 5.2, "effective_density_of_valence_states_at_300_K_per_cm3": 3e+20, "valence_top_at": "zone-boundary point k = (0.5, 0, 0.5)", "distance_to_the_next_valence_band_eV": 0.0}, "structure": {"cell": {"a": 11.902, "b": 5.557, "c": 6.981}, "sites": [["Nb", "4c", 0.0588, 0.25, 0.1564], ["V", "4c", 0.346, 0.25, 0.9706], ["O", "4a", 0, 0, 0], ["O", "4c", 0.2045, 0.25, 0.0285], ["O", "4c", 0.4233, 0.25, 0.1776], ["O", "8d", 0.1237, 0.5011, 0.3426]], "relaxed_in": "r²SCAN", "starting_structure": "a calculated one from the Materials Cloud three-dimensional crystals database, as copied in the data set Massive Atomic Diversity"}, "ground_state": {"method": "r²SCAN", "program": "dft", "energy_above_hull_meV_per_atom": 0, "magnetic_order": "none"}, "notes_on_the_results": {"notes": ["Two bands meet at the valence top."]}, "run_times": {"this_property": ["r²SCAN single point with band energies, 6 runs (28 atoms, 24 k-points): from 14 s (bands at 45 k-points) to 80 s (bands at 249 k-points) on 16 vCPUs (AMD EPYC), summing to 4.0 min.", "r²SCAN single point with band energies (28 atoms, 24 k-points, bands at 1 k-point): 17 s on 4 vCPUs (AMD EPYC).", "BoltzTraP2, band interpolation and Boltzmann transport (28 atoms, 12 bands, 443 irreducible k-points): 11 s on 4 vCPUs (Intel Xeon).", "Together these used 65 vCPU-minutes."]}}